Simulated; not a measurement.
{"formula": "AuGaCr4S8", "space_group": "F-43m", "property": "electronic permittivity and Born charges", "method": {"name": "HSE06 perturbation theory, with the ions held, on the structure from r²SCAN, in its magnetic order and averaged over that order's domains", "program": "dft", "known_error": "In our tests of HSE06 on 15 magnetic insulators, beside four in which it gave no value or didn't finish, the electronic permittivity was typically 6% from the measured one, and no crystal's mean error was much over 10%, except in two compounds of Eu, whose values were 20 and 51% too high."}, "notes": ["The indices and the reflectance, at normal incidence, hold well below the gap and above the vibrations, and the polarisability is by Clausius and Mossotti's relation.", "Tensors have x along a and y in the plane of a and b, and a Born tensor is that of the atom at its site's listed position, with a row for each direction of the field. An element's sites are numbered in the structure's order.", "The structure's stability wasn't tested in HSE06.", "The values leave out spin–orbit coupling.", "The remaining notes are on the crystal's structure and ground state.", "r²SCAN can choose the wrong magnetic order, or give one to a crystal that really has none."], "caution": "Some of these results are doubtful; see the notes after them.", "values": {"electronic_permittivity": 8.68, "refractive_index": 2.95, "principal_refractive_indices": [2.946, 2.946, 2.946], "birefringence": 0.0, "reflectance_below_the_gap": 0.243, "electronic_polarisability_Å3_per_formula_unit": 43.8, "electronic_permittivity_tensor": [[8.68, 0, 0], [0, 8.68, 0], [0, 0, 8.68]], "born_charges_e": [{"site": "Au", "mean": 0.85}, {"site": "Ga", "mean": 3.14}, {"site": "Cr", "mean": 2.2, "tensor": [[2.2, 0.49, 0.49], [0.49, 2.2, 0.49], [0.49, 0.49, 2.2]]}, {"site": "S1", "mean": -1.97, "tensor": [[-1.97, -0.23, -0.23], [-0.23, -1.97, -0.23], [-0.23, -0.23, -1.97]]}, {"site": "S2", "mean": -1.23, "tensor": [[-1.23, 0.15, 0.15], [0.15, -1.23, 0.15], [0.15, 0.15, -1.23]]}]}, "structure": {"cell": {"a": 10.072}, "sites": [["Au", "4a", 0, 0, 0], ["Ga", "4c", 0.25, 0.25, 0.25], ["Cr", "16e", 0.6279, 0.6279, 0.6279], ["S", "16e", 0.3829, 0.3829, 0.3829], ["S", "16e", 0.8615, 0.8615, 0.8615]], "relaxed_in": "r²SCAN", "starting_structure": "a guess, made by putting other elements into another crystal's structure, and relaxing or resizing it with learned potentials"}, "ground_state": {"method": "r²SCAN", "program": "dft", "energy_above_hull_meV_per_atom": 7, "magnetic_order": "antiferromagnetic"}, "notes_on_the_results": {"notes": ["Those differ slightly, which adds to the error of any difference between the runs, and can by itself fail a check.", "The field's first k-mesh was too coarse, so HSE06's response is from a finer one.", "Where the gap without exact exchange is narrow or closed, as it is here, HSE06's electronic permittivity can be far off.", "The remaining notes are on the crystal's structure and ground state.", "In its magnetic order, a distortion strains the crystal by up to 0.3%, which is averaged out in the structure that is given.", "Without a U, the gap in r²SCAN of a compound with moments on an open d shell can be several times too narrow."]}, "run_times": {"this_property": ["HSE06 single point (28 atoms, 3×3×3 k-mesh, spin-polarised): 86 s on 16 vCPUs (AMD EPYC).", "HSE06 DFPT permittivity and Born charges with their ground state (28 atoms, 3×3×3 k-mesh, spin-polarised): 58 min on 32 vCPUs (AMD EPYC).", "PBEsol+U single point, 2 runs (28 atoms, spin-polarised): 29 s (36 k-points) and 81 s (72 k-points) on 4 vCPUs.", "PBEsol+U single point with band energies, 2 runs (28 atoms, 72 k-points, spin-polarised): 27 s (bands at 8 k-points) and 42 s (bands at 45 k-points) on 16 vCPUs (AMD EPYC).", "HSE06 DFPT permittivity and Born charges with their ground state (28 atoms, 64 k-points, further k-points of its own for the field's response, spin-polarised): 37 min on 32 vCPUs (AMD EPYC).", "Together these used 51 vCPU-hours."]}}